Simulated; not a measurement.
{"formula": "Na2Zn2O3", "space_group": "P4_32_12", "property": "phonon spectrum", "method": {"name": "harmonic phonons by finite displacements in r²SCAN", "program": "The DFT code for the forces and phonopy 4.13 for the interpolation, with our own scripts for the force constants and sums", "known_error": "In our tests of r²SCAN on insulators without moments, the highest optical frequency at Γ, without any longitudinal shift, was typically 1.3% from the measured one (91 crystals) and the entropy at 298 K 1.2% (62), with nine in ten within about 6 and 4%, but one soft polar mode was 30% too low."}, "notes": ["The force constants are from frozen waves at 6 distinct wavevectors, on a superlattice that is at least 12 Å across.", "The LO–TO splitting is from Born charges and ε∞ found by perturbation theory with r²SCAN.", "The optical frequencies at Γ are without the shift of the longitudinal modes.", "The sums over the modes are given whether or not the crystal survives to each temperature, and leave out anharmonicity and thermal expansion.", "An instability between the calculated wavevectors could be missed, as could a weak one to a uniform strain.", "The Debye temperature is that of a Debye spectrum with the same mean frequency, and can lie far from the usual one, which rests on the sound waves.", "The dispersion's lines are in the reciprocal axes of the conventional cell, and run from Γ up to the wave that doubles the primitive cell. A point with * is interpolated, which is least sure for the lowest branches, and can make a real mode imaginary. At ζ = 0 the longitudinal modes have their shift for that direction.", "The remaining notes are on the crystal's structure and ground state.", "The gap of an oxide of Zn, Cd, In or tetravalent Sn in r²SCAN is often half the real one."], "structure": {"cell": {"a": 6.16, "c": 9.347}, "sites": [["Na", "8b", 0.0332, 0.2442, 0.3544], ["Zn", "8b", 0.0438, 0.2453, 0.8858], ["O", "4a", 0.6769, 0.6769, 0], ["O", "8b", 0.0122, 0.7419, 0.594]], "relaxed_in": "r²SCAN", "starting_structure": "a calculated one from the Materials Project"}, "values": {"has_imaginary_modes": false, "highest_frequency_cm-1": 663, "optical_frequencies_at_gamma_cm-1": [66, 84, 87, 88, 98, 98, 113, 114, 115, 115, 126, 126, 128, 129, 132, 133, 133, 140, 147, 149, 149, 153, 159, 177, 177, 177, 177, 184, 184, 193, 201, 201, 208, 209, 209, 214, 222, 246, 249, 249, 249, 264, 264, 267, 274, 274, 274, 279, 282, 285, 290, 290, 307, 319, 319, 325, 325, 345, 358, 360, 360, 390, 392, 397, 397, 411, 440, 449, 449, 492, 496, 501, 501, 506, 567, 567, 610, 614, 627, 643, 643], "highest_longitudinal_frequency_at_gamma_cm-1": 663, "frequencies_at_zone_boundary_cm-1": {"Z": [49, 49, 51, 51, 84, 84, 92, 92, 103, 103, 108, 108, 128, 128, 128, 128, 128, 128, 139, 139, 141, 141, 153, 153, 157, 157, 158, 158, 171, 171, 178, 178, 187, 187, 207, 207, 227, 227, 245, 245, 248, 248, 251, 251, 257, 257, 263, 263, 267, 267, 287, 287, 289, 289, 302, 302, 319, 319, 332, 332, 337, 337, 364, 364, 396, 396, 408, 408, 435, 435, 476, 476, 499, 499, 499, 499, 533, 533, 596, 596, 626, 626, 658, 658], "X": [61, 61, 77, 77, 97, 97, 104, 104, 110, 110, 119, 119, 123, 123, 130, 130, 132, 132, 148, 148, 148, 148, 153, 153, 160, 160, 168, 168, 177, 177, 181, 181, 197, 197, 205, 205, 218, 218, 225, 225, 238, 238, 244, 244, 258, 258, 263, 263, 272, 272, 280, 280, 294, 294, 298, 298, 312, 312, 341, 341, 342, 342, 377, 377, 395, 395, 411, 411, 425, 425, 437, 437, 489, 489, 526, 526, 553, 553, 600, 600, 621, 621, 646, 646], "R": [63, 63, 70, 70, 88, 88, 99, 99, 106, 106, 117, 117, 124, 124, 130, 130, 135, 135, 144, 144, 161, 161, 166, 166, 171, 171, 172, 172, 175, 175, 184, 184, 191, 191, 193, 193, 218, 218, 218, 218, 239, 239, 246, 246, 257, 257, 262, 262, 276, 276, 282, 282, 294, 294, 304, 304, 307, 307, 338, 338, 350, 350, 351, 351, 404, 404, 414, 414, 424, 424, 438, 438, 493, 493, 522, 522, 557, 557, 591, 591, 627, 627, 647, 647], "M": [84, 84, 86, 86, 95, 95, 98, 98, 112, 112, 126, 126, 130, 130, 131, 131, 146, 146, 147, 147, 154, 154, 162, 162, 177, 177, 177, 177, 180, 180, 189, 189, 201, 201, 208, 208, 211, 211, 214, 214, 223, 223, 233, 233, 250, 250, 258, 258, 274, 274, 276, 276, 294, 294, 306, 306, 314, 314, 328, 328, 349, 349, 374, 374, 393, 393, 403, 403, 438, 438, 443, 443, 492, 492, 495, 495, 572, 572, 595, 595, 620, 620, 643, 643], "A": [86, 86, 86, 86, 98, 98, 98, 98, 119, 119, 119, 119, 127, 127, 127, 127, 152, 152, 152, 152, 162, 162, 162, 162, 167, 167, 167, 167, 183, 183, 183, 183, 198, 198, 198, 198, 222, 222, 222, 222, 228, 228, 228, 228, 253, 253, 253, 253, 278, 278, 278, 278, 296, 296, 296, 296, 325, 325, 325, 325, 352, 352, 352, 352, 410, 410, 410, 410, 434, 434, 434, 434, 495, 495, 495, 495, 580, 580, 580, 580, 634, 634, 634, 634]}, "dispersion_cm-1": {"(ζ, 0, 0)": {"ζ = 0": [0, 0, 0, 66, 84, 87, 88, 98, 102, 113, 114, 115, 120, 126, 128, 129, 131, 131, 133, 135, 140, 147, 149, 150, 153, 159, 177, 177, 177, 178, 184, 184, 193, 201, 201, 208, 209, 209, 214, 222, 246, 249, 249, 249, 264, 267, 271, 274, 274, 275, 279, 282, 285, 290, 291, 307, 319, 325, 325, 345, 352, 358, 360, 389, 390, 392, 397, 400, 411, 440, 449, 475, 492, 496, 501, 506, 541, 567, 591, 610, 614, 627, 643, 652], "ζ = 1/4*": [34, 40, 68, 73, 89, 93, 97, 101, 106, 112, 118, 120, 122, 125, 126, 130, 132, 133, 138, 139, 143, 144, 149, 153, 158, 162, 163, 174, 177, 181, 182, 187, 189, 201, 201, 209, 212, 214, 219, 224, 242, 248, 250, 252, 257, 264, 266, 266, 271, 276, 277, 282, 286, 291, 294, 303, 312, 325, 331, 341, 348, 351, 367, 384, 393, 396, 400, 404, 418, 437, 439, 455, 486, 497, 516, 516, 545, 563, 591, 610, 615, 626, 644, 650], "ζ = 1/2": [61, 61, 77, 77, 97, 97, 104, 104, 110, 110, 119, 119, 123, 123, 130, 130, 132, 132, 148, 148, 148, 148, 153, 153, 160, 160, 168, 168, 177, 177, 181, 181, 197, 197, 205, 205, 218, 218, 225, 225, 238, 238, 244, 244, 258, 258, 263, 263, 272, 272, 280, 280, 294, 294, 298, 298, 312, 312, 341, 341, 342, 342, 377, 377, 395, 395, 411, 411, 425, 425, 437, 437, 489, 489, 526, 526, 553, 553, 600, 600, 621, 621, 646, 646]}, "(ζ, ζ, 0)": {"ζ = 0": [0, 0, 0, 66, 84, 87, 88, 98, 102, 113, 114, 115, 120, 126, 128, 129, 131, 131, 133, 135, 140, 147, 149, 150, 153, 159, 177, 177, 177, 178, 184, 184, 193, 201, 201, 208, 209, 209, 214, 222, 246, 249, 249, 249, 264, 267, 271, 274, 274, 275, 279, 282, 285, 290, 291, 307, 319, 325, 325, 345, 352, 358, 360, 389, 390, 392, 397, 400, 411, 440, 449, 475, 492, 496, 501, 506, 541, 567, 591, 610, 614, 627, 643, 652], "ζ = 1/4*": [51, 55, 86, 90, 94, 96, 104, 106, 109, 112, 115, 115, 121, 125, 127, 131, 131, 135, 136, 141, 145, 150, 151, 156, 157, 163, 167, 172, 177, 184, 187, 191, 191, 200, 201, 209, 212, 212, 219, 225, 237, 241, 250, 250, 254, 259, 265, 267, 269, 271, 278, 284, 284, 287, 295, 303, 314, 321, 336, 338, 346, 350, 369, 382, 390, 396, 402, 409, 424, 425, 441, 460, 485, 494, 501, 521, 556, 560, 593, 607, 616, 624, 644, 648], "ζ = 1/2": [84, 84, 86, 86, 95, 95, 98, 98, 112, 112, 126, 126, 130, 130, 131, 131, 146, 146, 147, 147, 154, 154, 162, 162, 177, 177, 177, 177, 180, 180, 189, 189, 201, 201, 208, 208, 211, 211, 214, 214, 223, 223, 233, 233, 250, 250, 258, 258, 274, 274, 276, 276, 294, 294, 306, 306, 314, 314, 328, 328, 349, 349, 374, 374, 393, 393, 403, 403, 438, 438, 443, 443, 492, 492, 495, 495, 572, 572, 595, 595, 620, 620, 643, 643]}, "(0, 0, ζ)": {"ζ = 0": [0, 0, 0, 66, 84, 88, 89, 98, 98, 113, 114, 115, 115, 126, 126, 128, 130, 131, 133, 133, 140, 149, 149, 153, 155, 159, 177, 177, 177, 183, 184, 184, 193, 201, 201, 208, 209, 209, 214, 222, 246, 249, 249, 249, 264, 264, 267, 274, 274, 274, 279, 285, 290, 290, 298, 307, 319, 319, 325, 325, 346, 358, 360, 360, 392, 397, 397, 411, 440, 449, 449, 491, 496, 501, 501, 503, 506, 567, 567, 610, 614, 643, 643, 663], "ζ = 1/4*": [26, 27, 46, 64, 73, 83, 96, 97, 98, 110, 112, 114, 119, 123, 127, 130, 132, 132, 134, 136, 140, 145, 152, 153, 153, 160, 164, 169, 171, 179, 181, 182, 188, 192, 200, 213, 216, 222, 229, 230, 248, 249, 250, 252, 262, 264, 265, 266, 270, 273, 279, 286, 288, 296, 297, 305, 317, 323, 324, 328, 342, 347, 360, 367, 394, 395, 403, 410, 438, 438, 462, 487, 496, 498, 500, 501, 518, 550, 583, 605, 619, 635, 651, 662], "ζ = 1/2": [49, 49, 51, 51, 84, 84, 92, 92, 103, 103, 108, 108, 128, 128, 128, 128, 128, 128, 139, 139, 141, 141, 153, 153, 157, 157, 158, 158, 171, 171, 178, 178, 187, 187, 207, 207, 227, 227, 245, 245, 248, 248, 251, 251, 257, 257, 263, 263, 267, 267, 287, 287, 289, 289, 302, 302, 319, 319, 332, 332, 337, 337, 364, 364, 396, 396, 408, 408, 435, 435, 476, 476, 499, 499, 499, 499, 533, 533, 596, 596, 626, 626, 658, 658]}}, "density_of_states": {"bin_width_cm-1": 40, "percent_of_modes": [0, 3, 10, 15, 12, 9, 11, 8, 6, 3, 6, 2, 4, 2, 3, 3, 2]}, "mean_frequency_cm-1": 275, "mean_frequency_by_element_cm-1": {"Na": 201, "Zn": 186, "O": 383}, "debye_temperature_of_the_mean_frequency_K": 527, "widest_gap_cm-1": 0, "zero_point_energy_meV_per_atom": 51.1, "vibrational_free_energy_meV_per_atom": {"50 K": 51, "100 K": 49, "200 K": 37, "298 K": 16, "600 K": -87, "1000 K": -281}, "vibrational_entropy_J_per_K_mol_atoms": {"50 K": 1.6, "100 K": 6.5, "200 K": 16.4, "298 K": 24.3, "600 K": 40.1, "1000 K": 52.5}, "isochoric_heat_capacity_J_per_K_mol_atoms": {"50 K": 3.9, "100 K": 10.5, "200 K": 18.0, "298 K": 21.1, "600 K": 23.8, "1000 K": 24.5}, "isochoric_specific_heat_at_298_K_J_per_g_K": 0.656, "mean_on_site_force_constant_N_per_m": {"Na": 61, "Zn": 181, "O": 162}, "rms_displacement_along_one_axis_at_298_K_Å": {"Na": 0.117, "Zn": 0.089, "O": 0.099}, "rms_displacement_along_one_axis_at_0_K_Å": {"Na": 0.065, "Zn": 0.043, "O": 0.061}, "rms_displacement_by_axis_at_298_K_Å": {"Na": {"c": 0.116, "perpendicular to c": 0.117}, "Zn": {"c": 0.089, "perpendicular to c": 0.089}, "O": {"c": 0.097, "perpendicular to c": 0.1}}}, "ground_state": {"method": "r²SCAN", "program": "dft", "energy_above_hull_meV_per_atom": 0, "magnetic_order": "none"}, "notes_on_the_results": {"notes": ["The zone's boundary is listed only where a wave doubles the cell. The softest mode there has 60% of its kinetic energy on Zn, 20% on O and 20% on Na, and moves the atoms mostly perpendicular to c.", "The spectrum has no gap wider than 6 cm⁻¹."]}, "run_times": {"this_property": ["r²SCAN single point (28 atoms, 64 k-points): 31 s on 4 vCPUs (AMD EPYC).", "r²SCAN single point, 97 runs: from 12 s (28 atoms, 64 k-points) to 46 s (56 atoms, 32 k-points) on 16 vCPUs (AMD EPYC), summing to 45 min.", "r²SCAN DFPT permittivity and Born charges with their ground state (28 atoms, 36 k-points, further k-points of its own for the field's response): 62 s on 16 vCPUs (AMD EPYC).", "phonopy, phonon spectrum and thermal properties from given force constants (28 atoms): 4 s on 4 vCPUs (AMD EPYC).", "phonopy, phonon density of states from given force constants (28 atoms): 3 s on 4 vCPUs (AMD EPYC).", "phonopy, phonon dispersion from given force constants (28 atoms): 2 s on 4 vCPUs (AMD EPYC).", "Together these used 12 vCPU-hours."]}}